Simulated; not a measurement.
{"formula": "CrNi5Ir6", "space_group": "C2/m", "property": "band gap", "method": {"name": "HSE06, without phonons or spin–orbit coupling", "program": "dft", "known_error": "In our tests HSE06 closed several narrow gaps, of up to 0.3 eV, and an optical one of 0.75 eV. A zero can also be false where the real crystal has a lower symmetry."}, "notes": ["The remaining notes are on the crystal's structure and ground state.", "r²SCAN puts the magnetic metals Cr, Fe and Co too low in energy beside many of their compounds, so one that has been made can seem unstable, most of all where that element is among its competing phases.", "r²SCAN can give a metal moments that are too large, or that the real one lacks, and can choose the wrong order."], "caution": "Some of these results are doubtful; see the notes after them.", "structure": {"cell": {"a": 12.795, "b": 5.326, "c": 4.441, "beta": 93.02}, "sites": [["Cr", "2a", 0, 0, 0], ["Ni", "2b", 0, 0.5, 0], ["Ni", "4i", 0.1629, 0, 0.6687], ["Ni", "4i", 0.3338, 0, 0.3326], ["Ir", "4h", 0, 0.2521, 0.5], ["Ir", "8j", 0.1673, 0.2507, 0.1675]], "relaxed_in": "r²SCAN", "starting_structure": "a calculated one from the Alexandria database"}, "values": {"band_gap_eV": 0.0}, "ground_state": {"method": "r²SCAN", "program": "dft", "energy_above_hull_meV_per_atom": 92, "band_gap_eV": 0.0, "band_gap_with_spin_orbit_eV": 0.0, "magnetic_order": "ferrimagnetic", "kind_of_order_is_decided_in_this_method": false}, "notes_on_the_results": {"notes": ["Neither spin has a gap at the Fermi level in HSE06.", "The moments change markedly in HSE06: one on Ni is 1.05 μB, against 0.22 μB in r²SCAN.", "In a metal a hybrid usually overstates the moments of d electrons, so the larger moment needn't be the right one.", "The remaining notes are on the crystal's structure and ground state.", "The magnetic order is undecided, since the lowest states are too close to rank with confidence."]}, "run_times": {"this_property": ["HSE06 single point with band energies (12 atoms, 90 k-points, bands at 13 k-points, spin-polarised): 3.9 min on 16 vCPUs (Intel Xeon).", "HSE06 single point, with its SCF unconverged, 2 runs (12 atoms, 90 k-points, spin-polarised): 4.7 to 13 min each on 16 vCPUs (Intel Xeon).", "Together these used 5.7 vCPU-hours."]}}